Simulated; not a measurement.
{"formula": "MgTiTeO6", "space_group": "P-31c", "property": "Seebeck coefficient against doping and temperature", "of": {"carriers": "holes"}, "method": {"name": "Boltzmann equation at a constant relaxation time, on HSE06's bands with spin–orbit coupling, as our own script fitted them to its levels and r²SCAN's", "program": "The DFT code and BoltzTraP2 26.3.1", "known_error": "In our only tests with gaps over 1 eV in r²SCAN, on three oxides and TiCoSb, whose gaps reach 2.2 eV, it fell short of all 14 measured coefficients, typically by a third. Our checks add no k-points between the lines that a note describes, so a value can occasionally be off by several times what they show, above all where many bands cross near an edge, as in a supercell."}, "notes": ["Each mass is that of one parabolic band with as many holes and the same conductivity or Seebeck coefficient.", "The values without an axis are for grains of all orientations side by side.", "While one sign of carrier conducts, the coefficient depends on how the relaxation time changes with energy, and not on its length. The second set of values has scattering in proportion to the density of states, which in doped crystals missed measurements by more, nearly always falling short, and sometimes had the wrong sign.", "Doping only moves the Fermi level in the static crystal's bands, which is crude at 10²¹ per cm³. Phonon drag and polarons are left out, and whether the crystal can be so doped or so heated isn't calculated.", "The remaining notes are on the crystal's structure and ground state.", "In a wide-gap oxide of Ti, V, Nb, Ta, Mo or W, the gap in r²SCAN is typically 0 to 15% below the measured edge of absorption, by our tests."], "caution": "Some of these results are doubtful; see the notes after them.", "values": {"net_doping_per_cm3": [1e+18, 1e+19, 1e+20, 1e+21], "seebeck_coefficient_microvolt_per_K": {"300 K": [786, 588, 390, 202], "600 K": [863, 664, 466, 269], "900 K": [892, 693, 495, 296]}, "seebeck_coefficient_with_scattering_by_density_of_states_microvolt_per_K": {"300 K": [734, 536, 338, 153], "600 K": [843, 645, 447, 256], "900 K": [891, 693, 494, 298]}, "seebeck_coefficient_by_axis_microvolt_per_K": {"a": {"300 K": [806, 608, 410, 218], "600 K": [870, 671, 473, 275], "900 K": [895, 696, 498, 299]}, "c": {"300 K": [774, 576, 379, 192], "600 K": [858, 659, 461, 266], "900 K": [889, 691, 492, 294]}}, "conductivity_over_relaxation_time_1e18_per_ohm_m_s": {"300 K": [0.0077, 0.077, 0.76, 6.9], "600 K": [0.0056, 0.056, 0.56, 5.4], "900 K": [0.0048, 0.048, 0.48, 4.7]}, "conductivity_over_relaxation_time_by_axis_1e18_per_ohm_m_s": {"a": {"300 K": [0.0042, 0.042, 0.42, 4.0], "600 K": [0.0034, 0.034, 0.34, 3.3], "900 K": [0.003, 0.03, 0.3, 2.9]}, "c": {"300 K": [0.015, 0.15, 1.4, 13], "600 K": [0.01, 0.1, 0.99, 9.5], "900 K": [0.0084, 0.084, 0.84, 8.2]}}, "fermi_level_below_the_valence_band_top_eV": {"300 K": [-0.18, -0.12, -0.06, 0.0], "600 K": [-0.42, -0.3, -0.18, -0.06], "900 K": [-0.67, -0.49, -0.31, -0.12]}, "conductivity_mass_in_electron_masses": {"300 K": [3.6, 3.7, 3.7, 4.1], "600 K": [5.0, 5.0, 5.1, 5.3], "900 K": [5.9, 5.9, 5.9, 6.0]}, "seebeck_mass_in_electron_masses": {"300 K": [9.6, 9.6, 9.6, 9.8], "600 K": [8.7, 8.7, 8.7, 8.6], "900 K": [7.3, 7.3, 7.3, 7.1]}, "highest_power_factor_over_relaxation_time_1e10_W_per_m_K2_s": {"300 K": 28, "600 K": 39, "900 K": 41}, "doping_at_that_power_factor_per_cm3": {"300 K": 1e+21, "600 K": 1e+21, "900 K": 1e+21}, "seebeck_coefficient_at_that_power_factor_microvolt_per_K": {"300 K": 202, "600 K": 269, "900 K": 296}, "gap_of_these_bands_eV": 4.24}, "structure": {"cell": {"a": 5.071, "c": 9.041}, "sites": [["Mg", "2b", 0, 0, 0], ["Ti", "2c", "1/3", "2/3", 0.25], ["Te", "2d", "2/3", "1/3", 0.25], ["O", "12i", 0.0061, 0.3578, 0.6343]], "relaxed_in": "r²SCAN", "starting_structure": "a calculated one from the Alexandria database"}, "ground_state": {"method": "r²SCAN", "program": "dft", "energy_above_hull_meV_per_atom": 54, "magnetic_order": "none"}, "notes_on_the_results": {"notes": ["The bands are r²SCAN's, corrected by a fit to HSE06's own levels at 38 k-points. Near the edges the fit misses a point that is left out of it by about 6 meV, on average.", "The bands have a gap of 4.24 eV, against a gap of 3.01 eV in r²SCAN with spin–orbit coupling.", "Within 0.3 eV of their top, the valence bands have maxima at a point near k = (0.24, 0, 0) (one valley) and at Γ (one valley, 0.07 eV lower). Here k is in the reciprocal axes of the conventional cell. Valleys with a barrier of under 15 meV between them count as one. Where two bands cross, the interpolation can make the crossing look like a valley.", "The sums count the calculated bands' states within 1.2 eV of the band edges, with BoltzTraP2's limit on the Fermi function's argument (fd._FD_XMAX) set to 60. For the second set, our script finds the mean squared velocity at each energy in bins of 0.005 meV, on up to eight randomly shifted k-meshes.", "BoltzTraP2 interpolated the bands from 433 k-points that symmetry leaves distinct, and misses further points near the edges by about 2 meV. The crystal's lattice planes lie up to 9.0 Å apart, so each k-point near a band edge was put on a line of 16 across the zone, at right angles to those planes. As a check, the sums were repeated with lines of half as many, and with a Fourier series that is smoother from one line to the next, each time with other random shifts. That changes the given tables of Seebeck coefficients and conductivities by 3% or less, with a coefficient's size taken as at least 86 μV/K and at most 500.", "The highest power factor is sought among the dopings of 10¹⁷ to 10²¹ per cm³ that give the coefficient the carriers' own sign, and leave the Fermi level within 0.5 eV of the gap. At 300, 600 and 900 K it is still rising at one of those limits.", "The remaining notes are on the crystal's structure and ground state.", "The crystal lies 54 meV per atom above another structure of this formula, one from our own calculations in space group P4_2nm."]}, "run_times": {"this_property": ["r²SCAN+SOC single point with band energies, 6 runs (18 atoms, 48 k-points): from 6 s (bands at 8 k-points) to 33 s (bands at 64 k-points) on 16 vCPUs, summing to 93 s.", "Gaussian-process model of a hybrid's correction to the bands, 3 runs: 2 s each on 4 vCPUs (AMD EPYC), summing to 6 s.", "HSE06+SOC single point with band energies, 3 runs (18 atoms, 32 k-points, light settings): from 1.9 min (bands at 12 k-points) to 6.1 min (bands at 9 k-points) on 16 vCPUs, summing to 10 min.", "r²SCAN+SOC single point with band energies, 3 runs (18 atoms, 48 k-points, bands at 97 k-points): 57 to 76 s each on 16 vCPUs (Intel Xeon), summing to 3.3 min.", "BoltzTraP2, band interpolation and Boltzmann transport, 3 runs (18 atoms, 16 bands): from 35 s (253 irreducible k-points) to 38 s (433 irreducible k-points) on 4 vCPUs (AMD EPYC), summing to 1.8 min.", "BoltzTraP2, band interpolation and search for valleys (18 atoms, 16 bands, 148 irreducible k-points): 3 s on 4 vCPUs (AMD EPYC).", "Together these used 4.2 vCPU-hours."]}}